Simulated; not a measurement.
{"formula": "SeAtBr", "space_group": "P1", "property": "electric field gradients and quadrupole couplings", "method": {"name": "r²SCAN+rVV10", "program": "dft", "known_error": "In our tests on 74 crystals, 83 quadrupole couplings of various elements lay typically 10% from the measured ones, and within 25% four times in five, though small ones can be far off."}, "notes": ["The gradients are for atoms at rest. Vzz is the tensor's principal value of largest size. A coupling is the size of eQVzz/h, for the isotope's tabulated quadrupole moment Q (Stone, IAEA, INDC(NDS)-0833, 2021). A site's number counts its element's sites in the structure's order.", "Spin–orbit coupling is left out, which can move the gradients at and beside At. In our tests it moved some heavy elements' by next to nothing, and Bi's in Bi₂Se₃ by over half.", "We haven't compared a gradient at At1 and At2 with measurement, so the known error doesn't cover it.", "The remaining notes are on the crystal's structure and ground state.", "Nearly all the compounds of At from which the hull is built are copies of like elements' compounds, so a missing competing phase is likelier than usual.", "Spin–orbit coupling, left out unless a result names it, is strong in At. In our r²SCAN tests it raised four astatides' formation energies by 0.2 eV per At atom, lowered KAtF₄'s by as much, and narrowed the astatides' gaps by up to 0.9 eV."], "caution": "The crystal's structure or ground state is in some doubt; see the notes after the results.", "values": {"sites": {"Se1": {"Vzz_1e21_V_per_m2": -79.8, "asymmetry": 0.31}, "Se2": {"Vzz_1e21_V_per_m2": -24.3, "asymmetry": 0.71}, "At1": {"Vzz_1e21_V_per_m2": 326, "asymmetry": 0.05}, "At2": {"Vzz_1e21_V_per_m2": 319, "asymmetry": 0.09}, "Br1": {"Vzz_1e21_V_per_m2": -25.5, "asymmetry": 0.3, "Vzz_axis": "at 87° to its shortest bond (to At)", "isotope": "79Br", "quadrupole_coupling_size_MHz": 190, "highest_NQR_line_MHz": 96.5}, "Br2": {"Vzz_1e21_V_per_m2": 73.5, "asymmetry": 0.1, "Vzz_axis": "towards a neighbouring Se", "isotope": "79Br", "quadrupole_coupling_size_MHz": 548, "highest_NQR_line_MHz": 275}}}, "structure": {"cell": {"a": 5.858, "b": 6.588, "c": 6.033, "alpha": 86.41, "beta": 87.2, "gamma": 88.41}, "sites": [["Se", "1a", 0, 0, 0], ["Se", "1a", 0.1335, 0.3192, 0.0863], ["At", "1a", 0.2375, 0.5382, 0.6991], ["At", "1a", 0.7477, 0.5367, 0.194], ["Br", "1a", 0.3647, 0.82, 0.3157], ["Br", "1a", 0.7221, 0.0922, 0.742]], "relaxed_in": "r²SCAN+rVV10", "starting_structure": "a guess, made by putting other elements into another crystal's structure, with its cell estimated from like compounds, by learned potentials and a fit to DFT's volumes"}, "ground_state": {"method": "r²SCAN+rVV10", "program": "dft", "energy_above_hull_meV_per_atom": 39, "magnetic_order": "none"}, "notes_on_the_results": {"notes": ["By Löwdin's projections, Br1's p orbital along the axis of Vzz holds 1.94 electrons, and the two across it 1.70 each on average; Br2's p orbital along the axis of Vzz holds 1.27 electrons, and the two across it 1.95 each on average. These counts move charge from anions to cations, so they compare only between sites with like neighbours, and to about 0.03 electron. In our tests such counts followed large changes of a gradient, but not always those of about 10%.", "The remaining notes are on the crystal's structure and ground state.", "The crystal's relaxation moved far from the starting structure.", "At its size, the gap in r²SCAN+rVV10 is typically 20 to 40% too narrow, by our tests, and can be under half the real one."]}, "run_times": {"this_property": ["r²SCAN+rVV10 single point with electric field gradients (6 atoms, 180 k-points): 9 s on 16 vCPUs (AMD EPYC).", "r²SCAN+rVV10 single point (6 atoms, 180 k-points): 13 s on 16 vCPUs (AMD EPYC).", "Together these used 5.9 vCPU-minutes."]}}